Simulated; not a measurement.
{"material": "AlN with Ca on 16.7% of the cation sites and Ti on 16.7% of the cation sites, stress-free", "wanted": "its permittivity, stiffness and piezoelectric constants", "series": ["AlN with 8 X on cation sites and 8 Ti on cation sites, in a cell of 48 formula units, stress-free: the element X changes", "AlN with n Ca on cation sites and n Ti on cation sites, in a cell of 48 formula units, stress-free: the number n changes", "AlN with 8 Ca on cation sites and 8 X on cation sites, in a cell of 48 formula units, stress-free: the element X changes"], "method": "Plane-wave PAW DFT in our DFT code, at 0 K, in a neutral periodic cell of 48 formula units, Al32Ca8Ti8N48, with a smooth cutoff centred at 570 eV (510 in HSE06). Structures were searched with the learned potential PET-MAD, and relaxed on the forces of r²SCAN+rVV10. The cations are in one fixed quasi-random arrangement. The cell's a and c are relaxed, and it keeps its hexagonal shape. Values in r²SCAN, PBEsol, LDA and HSE06 are each relaxed again in that functional, on its own lattice. Gaps are between the last filled and the first empty level on four k-points that include Γ, after a search for lower electronic states. Optical permittivities and Born charges are by perturbation theory, on k-points that our DFT code refines. The ions' harmonic response, the stiffness and the Berry phases are by finite differences on the k-point (¼, ¼, ¼), and in HSE06 on those four points.", "definitions": "Permittivities are relative and at fixed strain, stiffnesses are at fixed field, and piezoelectric constants are the proper ones. All are those of one domain, with no part from moving walls, hopping defects or a change of phase. Axis 3 is c, from a cation to the anion that it bonds along c, and the tensors are averaged about it. d33f = e33/C33 and e31f = e31 − e33·C13/C33 are a clamped film's, kt² = e33²/(e33² + ε₀·ε33·C33), and the sound speed is the longitudinal one at open circuit. The effective polar frequency is that at which one vibration with all the Born charges' strength would give the ions' part of the permittivity. The shifts are means along axis 3, for a field or a strain along it, and linearity is tested only there. Coordinations are Hoppe's effective ones.", "known_errors": ["Mean errors of r²SCAN+rVV10 against measurements at room temperature, with marks that were set beforehand: undoped wurtzites' stiffness, 5% on 15 values (mark 10%); undoped wurtzites' piezoelectric constants, 17% on 6 values (mark 20%); undoped wurtzites' static permittivity, 8% on 5 values (mark 15%); AlScN's stiffness, 5% on 14 values (mark 10%) and 8% on 6 changes with doping (mark 50%); AlScN's piezoelectric constants e, 10% on 11 values (mark 20%) and 22% on 2 changes with doping (mark 50%); AlScN's piezoelectric constants d, 13% on 7 values (mark 30%); d33 in wurtzite alloys other than AlScN, 57% on 4 values (mark 30%), which misses; their gain in d33, 37% on 6 changes with doping (mark 50%); AlN alloys' coupling, 36% on 7 values (mark 30%) and 65% on 2 changes with doping (mark 50%), which misses; AlN alloys' sound speed, 6% on 5 values (mark 7%) and 20% on 3 changes with doping (mark 50%); AlN alloys' static permittivity, 19% on 8 values (mark 20%); wurtzites' optical permittivity, 12% on 11 values (mark 10%) and 37% on 5 changes with doping (mark 50%), which misses.", "For AlN and its alloys alone, the sizes were off by these amounts: static permittivity −35 to +15% (9 values); constants e −13 to +24% (14 values); constants d −22 to +28% (9 values); coupling −4 to +94% (7 values); stiffness −16 to +14% (19 values); optical permittivity −6 to −3% (3 values).", "Most alloys' measured values are films' or resonators', and laboratories differ by up to about half, so that error may not all be the method's. Strained films, GaN's piezoelectric constants and hosts other than AlN, GaN and ZnO weren't checked against measurements.", "Against denser k-meshes, in three alloys, the semilocal permittivities, stiffnesses and e33 moved by 0.2% at most, and the shears' e by under 2%.", "In 8 polar cells VASP, along our DFT code's patterns of shifts, differed on average by 12.6% in the ions' part of ε33, 1.2% in e33 and 0.3% in C33.", "In 12 nitride alloys, the standard deviation between two or three quasi-random arrangements was 0 to 8% in e33, 1 to 12% in d33f and 0 to 5% in ε33."], "phases": {"wurtzite": {"static_permittivity_33": {"r²SCAN+rVV10": 12.68, "r²SCAN": 12.95, "PBEsol": 13.55, "LDA": 13.16, "HSE06": 13.23}, "static_permittivity_11": {"r²SCAN+rVV10": 10.16, "r²SCAN": 10.2, "PBEsol": 10.84, "LDA": 10.64, "HSE06": 9.97}, "optical_permittivity_33": {"r²SCAN+rVV10": 5.36, "r²SCAN": 5.33, "PBEsol": 5.9, "LDA": 5.86, "HSE06": 5.03}, "optical_permittivity_11": {"r²SCAN+rVV10": 5.17, "r²SCAN": 5.14, "PBEsol": 5.66, "LDA": 5.62, "HSE06": 4.87}, "e33_C_per_m2": {"r²SCAN+rVV10": 1.49, "r²SCAN": 1.37, "PBEsol": 1.61, "LDA": 1.74, "HSE06": 1.3}, "e31_C_per_m2": {"r²SCAN+rVV10": -0.59, "r²SCAN": -0.59, "PBEsol": -0.61, "LDA": -0.64, "HSE06": -0.63}, "e15_C_per_m2": {"r²SCAN+rVV10": -0.29, "r²SCAN": -0.27, "PBEsol": -0.31, "LDA": -0.33, "HSE06": -0.27}, "d33_pm_per_V": {"r²SCAN+rVV10": 10.0, "r²SCAN": 9.2, "PBEsol": 12.3, "LDA": 13.0, "HSE06": 9.0}, "d31_pm_per_V": {"r²SCAN+rVV10": -4.1, "r²SCAN": -3.8, "PBEsol": -5.0, "LDA": -5.2, "HSE06": -3.9}, "d15_pm_per_V": {"r²SCAN+rVV10": -3.4, "r²SCAN": -3.2, "PBEsol": -3.9, "LDA": -3.9, "HSE06": -3.1}, "d33f_pm_per_V": {"r²SCAN+rVV10": 6.12, "r²SCAN": 5.66, "PBEsol": 7.28, "LDA": 7.58, "HSE06": 5.42}, "e31f_C_per_m2": {"r²SCAN+rVV10": -1.29, "r²SCAN": -1.21, "PBEsol": -1.43, "LDA": -1.55, "HSE06": -1.23}, "thickness_coupling_kt2_percent": {"r²SCAN+rVV10": 7.5, "r²SCAN": 6.3, "PBEsol": 8.9, "LDA": 10.2, "HSE06": 5.7}, "C33_GPa": {"r²SCAN+rVV10": 243, "r²SCAN": 242, "PBEsol": 222, "LDA": 230, "HSE06": 240}, "C11_GPa": {"r²SCAN+rVV10": 289, "r²SCAN": 287, "PBEsol": 272, "LDA": 286, "HSE06": 290}, "C12_GPa": {"r²SCAN+rVV10": 135, "r²SCAN": 131, "PBEsol": 131, "LDA": 140, "HSE06": 132}, "C13_GPa": {"r²SCAN+rVV10": 114, "r²SCAN": 111, "PBEsol": 113, "LDA": 121, "HSE06": 112}, "C44_GPa": {"r²SCAN+rVV10": 85, "r²SCAN": 86, "PBEsol": 79, "LDA": 83, "HSE06": 87}, "sound_speed_along_c_km_per_s": {"r²SCAN+rVV10": 8.89, "r²SCAN": 8.84, "PBEsol": 8.57, "LDA": 8.68, "HSE06": 8.76}, "gap_eV": {"r²SCAN+rVV10": 1.61, "r²SCAN": 1.62, "PBEsol": 1.36, "LDA": 1.33, "HSE06": 2.6}, "lattice_constants_A": {"r²SCAN+rVV10": [3.25, 5.098], "r²SCAN": [3.254, 5.11], "PBEsol": [3.255, 5.09], "LDA": [3.229, 5.041], "HSE06": [3.25, 5.099]}, "what_explains_them_in_r²SCAN+rVV10": {"c_over_a": 1.569, "mean_u": 0.3878, "least_and_most_buckling_of_a_column_A": [0.17, 0.73], "volume_per_cation_site_A3": 23.31, "density_g_per_cm3": 3.323, "by_element": {"Al": {"coordination": 3.9, "bond_A": 1.903, "bader_charge_e": 2.49, "born_charge_11_33_e": [2.67, 2.78], "shift_against_N_pm_per_MV_per_cm": 0.3, "shift_against_N_pm_per_percent_of_strain": 0.76}, "Ca": {"coordination": 4.0, "bond_A": 2.273, "bader_charge_e": 1.43, "born_charge_11_33_e": [2.21, 2.29], "shift_against_N_pm_per_MV_per_cm": 0.41, "shift_against_N_pm_per_percent_of_strain": 2.16}, "Ti": {"coordination": 3.8, "bond_A": 1.924, "bader_charge_e": 2.02, "born_charge_11_33_e": [3.39, 3.58], "shift_against_N_pm_per_MV_per_cm": 0.33, "shift_against_N_pm_per_percent_of_strain": 1.42}, "N": {"coordination": 3.5, "bond_A": 1.918, "bader_charge_e": -2.23, "born_charge_11_33_e": [-2.71, -2.83]}}, "largest_shear_stress_that_the_held_shape_leaves_GPa": 1.1, "effective_polar_frequency_11_33_per_cm": [579, 497], "ions'_part_of_the_permittivity_33": {"linear": 7.32, "between fields of ±1 MV/cm": 7.33}, "with_the_ions_clamped": {"e33_C_per_m2": -0.59, "C33_GPa": 376}, "ions'_part_of_e33_C_per_m2": {"linear": 2.08, "between strains of ±0.5%": 2.08}}}}, "changes": {"from": "AlN, stress-free", "the wurtzite phase's static permittivity along c": {"r²SCAN+rVV10": 3.53, "r²SCAN": 3.78, "PBEsol": 3.76, "LDA": 3.63, "HSE06": 4.08, "methods_agree_on_the_sign": "yes"}, "the wurtzite phase's e33, in C/m²": {"r²SCAN+rVV10": -0.02, "r²SCAN": -0.09, "PBEsol": 0.02, "LDA": 0.1, "HSE06": -0.23, "methods_agree_on_the_sign": "no"}, "the wurtzite phase's d33 with its plane clamped, in pm/V": {"r²SCAN+rVV10": 2.2, "r²SCAN": 1.85, "PBEsol": 2.8, "LDA": 3.15, "HSE06": 1.4, "methods_agree_on_the_sign": "yes"}, "the wurtzite phase's thickness coupling kt², in %": {"r²SCAN+rVV10": 0.7, "r²SCAN": -0.1, "PBEsol": 1.3, "LDA": 2.3, "HSE06": -1.4, "methods_agree_on_the_sign": "no"}, "the wurtzite phase's C33, in GPa": {"r²SCAN+rVV10": -141, "r²SCAN": -142, "PBEsol": -132, "LDA": -141, "HSE06": -141, "methods_agree_on_the_sign": "yes"}}, "r²SCAN+rVV10_structure_of_the_wurtzite_phase": {"cell_A": [[9.75, 0.0, 0.0], [0.0, 11.258, 0.0], [0.0, 0.0, 10.195]], "fractional_positions": {"Al": "0.9970 0.0059 0.9996; 0.1688 0.2442 0.0033; 0.0024 0.1572 0.2495; 0.9940 0.0046 0.5027; 0.1596 0.2570 0.5043; 0.9976 0.1711 0.7492; 0.1585 0.4176 0.7425; 0.9851 0.6705 0.2607; 0.1584 0.9209 0.2540; 0.9937 0.4993 0.5106; 0.9918 0.6662 0.7408; 0.1535 0.9136 0.7490; 0.3304 0.1620 0.2583; 0.5062 0.4117 0.2586; 0.5066 0.2522 0.4960; 0.3338 0.4993 0.0179; 0.5065 0.7349 0.0023; 0.5107 0.9207 0.2626; 0.5157 0.7511 0.4976; 0.5146 0.9015 0.7458; 0.8382 0.2505 0.9936; 0.6699 0.1619 0.2581; 0.6722 0.0006 0.5036; 0.8356 0.2454 0.5014; 0.6722 0.1710 0.7408; 0.8362 0.4147 0.7446; 0.6639 0.4930 0.0025; 0.8308 0.9225 0.2629; 0.6754 0.4989 0.5009; 0.8299 0.7558 0.5090; 0.6741 0.6630 0.7452; 0.8395 0.9271 0.7451", "Ca": "0.1622 0.4074 0.2427; 0.3390 0.9876 0.9891; 0.3350 0.9957 0.4931; 0.3337 0.1589 0.7353; 0.5071 0.4202 0.7501; 0.3350 0.6937 0.7585; 0.6636 0.0091 0.9889; 0.8228 0.7596 0.9829", "Ti": "0.9972 0.4986 0.9907; 0.1559 0.7462 0.0127; 0.1525 0.7505 0.4926; 0.5024 0.2568 0.0103; 0.3382 0.6711 0.2402; 0.3277 0.5001 0.4992; 0.8323 0.4119 0.2473; 0.6723 0.6660 0.2536", "N": "0.9942 0.9965 0.1913; 0.1652 0.2179 0.1840; 0.9991 0.1673 0.4377; 0.1560 0.4248 0.4599; 0.0052 0.0100 0.6865; 0.1405 0.2635 0.6870; 0.0043 0.1718 0.9399; 0.1697 0.4163 0.9576; 0.9722 0.5168 0.1800; 0.1511 0.7491 0.2066; 0.9847 0.6595 0.4460; 0.1322 0.9056 0.4348; 0.9965 0.5018 0.6983; 0.1315 0.7596 0.6723; 0.0177 0.6529 0.9270; 0.1385 0.8966 0.9411; 0.3353 0.9915 0.2300; 0.5044 0.2471 0.2074; 0.3288 0.1982 0.4411; 0.5107 0.4214 0.4456; 0.3327 0.9549 0.7195; 0.5242 0.2413 0.6707; 0.3413 0.1896 0.9566; 0.4937 0.4211 0.9788; 0.3570 0.5091 0.2075; 0.5105 0.7528 0.1963; 0.3377 0.6751 0.4376; 0.5319 0.9040 0.4405; 0.3087 0.5020 0.6770; 0.5341 0.7482 0.6728; 0.3272 0.6651 0.9948; 0.5158 0.8749 0.9250; 0.6704 0.0024 0.2128; 0.8370 0.2471 0.1872; 0.6745 0.1671 0.4411; 0.8381 0.4124 0.4368; 0.6716 0.0035 0.6929; 0.8375 0.2521 0.6884; 0.6687 0.2022 0.9280; 0.8311 0.4160 0.9394; 0.6684 0.4941 0.1954; 0.8285 0.7566 0.2149; 0.6753 0.6616 0.4386; 0.8360 0.9185 0.4517; 0.7006 0.5105 0.6776; 0.8345 0.7551 0.6994; 0.6425 0.6390 0.9305; 0.8544 0.9405 0.9205"}}, "run_times": ["one phase's search with PET-MAD, and its r²SCAN+rVV10 relaxations in our DFT code, 2 runs (96 atoms): 181 to 259 s each on 8 vCPUs (AMD EPYC).", "r²SCAN+rVV10 relaxations and responses to fields and strains, for 1 phase, in our DFT code (96 atoms): 64 s on one H200.", "the phases relaxed again in r²SCAN, in our DFT code, with steps from PET-MAD (96 atoms): 63 s on 8 vCPUs (AMD EPYC).", "r²SCAN relaxations and responses to fields and strains, for 1 phase, in our DFT code (96 atoms): 52 s on one H200.", "the phases relaxed again in PBEsol, in our DFT code, with steps from PET-MAD (96 atoms): 60 s on 8 vCPUs (AMD EPYC).", "PBEsol relaxations and responses to fields and strains, for 1 phase, in our DFT code (96 atoms): 38 s on one H200.", "the phases relaxed again in LDA, in our DFT code, with steps from PET-MAD (96 atoms): 59 s on 8 vCPUs (AMD EPYC).", "LDA relaxations and responses to fields and strains, for 1 phase, in our DFT code (96 atoms): 40 s on one H200.", "HSE06 relaxations and responses to fields and strains, for 1 phase, in our DFT code (96 atoms): 155 s on one H200."]}